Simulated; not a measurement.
{"formula": "FeRh4Ge2", "space_group": "R-3m", "property": "optical response and colour of a metal", "method": {"name": "r²SCAN", "program": "dft", "known_error": "In our tests on 21 metals, its reflectance near 633 nm missed the measured one by 4 percentage points in the median, but by 19 to 28 in copper, TiN and AuAl₂, and in an earlier test by 38 in VN."}, "notes": ["The spectrum is that of independent particles, without local fields or spin–orbit coupling. The free electrons' damping isn't calculated, but taken as 0.1 eV. The transitions between bands are smeared by 0.1 eV, and their lifetimes, which would smooth peaks and dips, are left out.", "A reflectance is a flat surface's at normal incidence, and the colour is that of its mirror reflection in daylight. They and ε are means over polarisations. The film is free-standing and has that mean ε, and the sunlight is AM1.5G. The sphere is far smaller than the wavelength, and a value for a range is a mean over photon energy.", "These are the figures of the magnetic order that is given, and can change much with that order. The plasma energy and colour can be far off if the moments are false.", "The lowest plasmon is taken as the first energy at which ε₁ rises through zero with an ε₂ under 2, or under 5 if that zero is sharp. The strongest peak of energy loss can lie far higher. Over 8 eV ε₁ often grazes zero, so the plasmon can be many eV wide, and another zero could have counted. Its energy hasn't been tested against measurement.", "The remaining notes are on the crystal's structure and ground state.", "r²SCAN can give a metal moments that are too large, or that the real one lacks, and can choose the wrong order."], "structure": {"cell": {"a": 4.143, "c": 20.378}, "sites": [["Fe", "3a", 0, 0, 0], ["Rh", "6c", 0, 0, 0.1241], ["Rh", "6c", 0, 0, 0.3739], ["Ge", "6c", 0, 0, 0.2451]], "relaxed_in": "r²SCAN", "starting_structure": "a calculated one from the Alexandria database"}, "values": {"unscreened_plasma_energy_of_free_electrons_eV": 4.0, "least_unscreened_plasma_energy_over_polarisations_eV": 3.79, "polarisation_of_plasmon_and_onset": "none, as they are those of the mean ε", "lowest_plasmon_eV": 20.18, "interband_onset_eV": null, "reflectance_percent": {"450 nm": 51, "550 nm": 55, "633 nm": 56, "650 nm": 55}, "permittivity_at_633_nm": {"ε1": 5.3, "ε2": 27}, "interband_ε2": {"0.5 eV": 21, "0.75 eV": 32, "1 eV": 27, "1.25 eV": 26, "1.5 eV": 25, "2 eV": 26, "3 eV": 17, "5 eV": 7.7}, "colour_CIELAB": {"L*": 79, "a*": 0, "b*": 4, "C*": 4}, "sunlight_absorbed_by_an_opaque_piece_percent": 45, "daylight_through_a_10_nm_film_percent": 19, "width_of_hyperbolic_range_eV": 0.0, "absorption_of_a_small_sphere_in_water_um2_per_um3": {"400 to 700 nm": 12, "700 to 1350 nm": 4.4}, "mean_interband_ε2_from_800_to_2500_nm": 27}, "ground_state": {"method": "r²SCAN", "program": "dft", "energy_above_hull_meV_per_atom": 0, "magnetic_order": "ferromagnetic"}, "notes_on_the_results": {"notes": ["The free electrons' plasma energy is 4.00 eV (4.1 across c and 3.8 along c). The mean ε₁ first rises through zero at 0.61 eV, but with an ε₂ of 36 that is too damped to count as a plasmon. The lowest zero that is sharp, or has little loss, is the plasmon at 20.18 eV.", "Up to 8 eV, the mean ε₂ of the transitions between bands has a local peak of 31 at 0.8 eV. It is already over 1 at 0.3 eV, the lowest energy that is looked at, so no onset is given. A clear window, in which it stays under 1 just above the plasmon, is looked for only where the plasmon lies under 5 eV.", "The absorption of a small sphere of it in water has no strong, clear peak between 0.5 and 5 eV, but rises to 67 μm² per μm³ by 5 eV. The sphere's plasmon needs ε₁ near −3.5 and a small ε₂.", "From 2.35 eV to 2.64 eV, ε₁ is negative for one polarisation and positive for another, and that is the widest of several such stretches. But to count as hyperbolic it has to be larger in size than ε₂ in both, and no such range is 0.05 eV wide. Within that stretch it comes nearest at 2.54 eV, where ε is 1.2 + 19i across c and −1.2 + 18i along c."]}, "run_times": {"this_property": ["r²SCAN single point with independent-particle optics (7 atoms, 1,600 k-points, 57 empty bands, k·p interpolation between the k-points, spin-polarised): 14 min on 16 vCPUs (AMD EPYC)."]}}